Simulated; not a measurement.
{"fragment": "CH3CC", "formula": "C3H3", "face": "Mo₃Si(110)", "about": "Part of a network of reactions for the thermal atomic layer deposition of Mo3Si on itself. The slab was cut from the crystal at rev-vdW-DF2's lattice (a = 4.891 Å), and is 6.7 Å thick, with its lowest 44% of atoms held and Si outermost. In rev-vdW-DF2 it had the lowest surface energy of 15 endings of 5 low-index faces that aren't polar, each in its smallest cell, at chemical potentials midway between those of the film's equilibria with its two neighbouring solids. In rev-vdW-DF2's tests of this slab with Cl, CO and an adatom, a finer k-mesh than the energies' moved an energy of adsorption by up to 0.008 eV (0.5%), a wider cell (where the site was the same) by 0.005 eV (0.3%), and more held layers by 0.05 eV (3.1%), where the percentages are of those energies' mean size.", "method": "Plane-wave PAW DFT. rev-vdW-DF2 made the structures and vibrations, from starts that learned potentials proposed, and r²SCAN+rVV10, optB88-vdW and RPBE are single points on those structures. optB88-vdW is close kin to rev-vdW-DF2, so their agreement shows little, and RPBE has no dispersion, so it binds large fragments too weakly. A star marks what is adsorbed. Each fragment is alone in its cell on a clean face, where a film that grows is crowded and rough. Energies are electronic, with no zero-point energy unless they say so. The slab is Mo48Si24, with its lowest 32 atoms held, in a cell of 1.35 nm² by 22.5 Å, with a dipole correction. Its k-mesh is 2×2 shifted for structures and 3×3 shifted for energies, which are extrapolated from a Gaussian smearing of 0.2 eV. Each energy had a search for lower electronic states. rev-vdW-DF2's also tested for a magnet, and the other methods have spin only where it found one. Free molecules and solids were relaxed in rev-vdW-DF2 too, in cells and meshes of their own, and each method has one cutoff for them and the slab. Atoms count as bonded within 1.22 times the sum of their covalent radii plus 0.1 Å, and hollows of different stacking aren't told apart. Wavenumbers are with the slab held still, so by the reduced mass the stretch of a bond to one of its atoms is too low, by up to about half where that atom is much the lighter.", "search": "The learned potential PET-MAD relaxed 112 starts, which were made by docking it at random sites. It then tried 64 changes to the lowest. Another learned potential relaxed 144 more starts. DFT relaxed 5 of the proposed structures.", "known_errors": ["Against 9 binding energies of H, O and small molecules on Ru, Rh and Ir, derived from measurements, the mean absolute error was 0.33 eV (29% of the mean size) in rev-vdW-DF2, 0.49 (43%) in r²SCAN+rVV10, 0.33 (29%) in optB88-vdW and 0.29 (25%) in RPBE. In rev-vdW-DF2, all of them were too strong. RPBE's error is mostly that of NH₃ and two alkanes, which it binds too weakly or not at all. In rev-vdW-DF2, 7 differences between them of over 0.2 eV (0.61 on average) were 25% off, and 100% had the right sign. So rev-vdW-DF2 missed our pass mark (0.2 eV and 25%, with differences under 50% off and 85% right in sign). Trends between faces are barely tested. No measured case had a halogen, a precursor or a large ligand, or was on Mo or a compound.", "A random 75 early fragments were searched again, about three times as hard and from another seed. In rev-vdW-DF2 that found a state over 0.1 eV lower (3% of a mean formation energy) in 6 of them, by at most 0.8 eV. The larger ones among them had had about 50 to 65 starts on PET-MAD, where later ones have 112."], "formation_energy_eV": {"reaction": "3 CH4(g) → CH3CC* + 4.5 H2(g)", "rev-vdW-DF2": 3.31, "r²SCAN+rVV10": 3.78, "optB88-vdW": 3.34, "RPBE": 4.23, "range": "0.92 eV, 25% of their mean size (0.47 eV without RPBE)", "signs": "agree"}, "in_rev-vdW-DF2": {"bonded": "C to 2 Mo and 1 Si; C to 1 Mo and 1 Si", "bonds_to_the_slab_Å": {"C1–Si(s)": [1.92], "C1–Mo(s)": [2.09, 2.31], "C2–Si(s)": [1.92], "C2–Mo(s)": [2.3]}, "own_bonds_Å": {"C1–C2": 1.41, "C2–C3": 1.5, "C3–H4": 1.1, "C3–H5": 1.1, "C3–H6": 1.1}, "bader_charge_e": -1.73, "bader_charges_e": {"C1": -1.08, "C2": -0.75, "C3": 0.04, "H4": 0.02, "H5": 0.01, "H6": 0.02}, "work_function_eV": {"clean": 4.7, "with_it": 4.56}, "d_band_centre_of_the_bonded_atoms_when_clean_eV": -0.28, "largest_move_of_a_slab_atom_Å": 0.14, "wavenumbers_cm-1": "119 160 200 292 345 364 399 593 902 975 1042 1301 1344 1413 1422 2913 2973 3002", "poses_and_their_eV_above_it_on_the_structures_mesh": [["C to 2 Mo and 1 Si; C to 1 Mo and 1 Si", 0.0], ["C to 2 Mo and 1 Si; C to 1 Mo and 1 Si", 0.21]], "structure_Å": "C1 0.00 0.00 0.89; C2 0.82 1.05 1.35; C3 0.69 1.88 2.59; H4 1.17 1.36 3.44; H5 1.18 2.86 2.48; H6 -0.37 2.04 2.85; Mo(s) 0.61 -1.28 -0.64; Mo(s) -0.16 1.76 -0.61; Si(s) -1.73 -0.33 0.13; Si(s) 2.28 0.93 0.11"}, "run_times": ["a search for a fragment's poses with the learned potential PET-MAD (78 atoms): 329 s on 16 vCPUs (AMD EPYC).", "relaxations with a learned potential, and not DFT (78 atoms): 20 s on one shared H100.", "rev-vdW-DF2 relaxation of a slab, 6 runs (72 to 78 atoms): 31 to 96 s each on 16 vCPUs (AMD EPYC).", "rev-vdW-DF2 single point on a slab, with a search for lower electronic states, 3 runs (72 to 78 atoms): 19 to 259 s each on 16 vCPUs (AMD EPYC).", "r²SCAN+rVV10 single point on a slab, with a search for lower electronic states, 2 runs (72 to 78 atoms): 95 to 136 s each on 16 vCPUs (AMD EPYC).", "optB88-vdW single point on a slab, with a search for lower electronic states, 2 runs (72 to 78 atoms): 30 to 42 s each on 16 vCPUs (AMD EPYC).", "RPBE single point on a slab, with a search for lower electronic states, 2 runs (72 to 78 atoms): 39 to 127 s each on 16 vCPUs (AMD EPYC, Intel Xeon).", "rev-vdW-DF2 force constants of an adsorbate by finite differences in the DFT code (78 atoms): 637 s on 16 vCPUs (AMD EPYC)."]}